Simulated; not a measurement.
{"formula": "Sr2BiGaO6", "space_group": "I4/m", "property": "Seebeck coefficient against doping and temperature", "of": {"carriers": "holes"}, "method": {"name": "Boltzmann equation at a constant relaxation time, on r²SCAN's bands with spin–orbit coupling", "program": "The DFT code and BoltzTraP2 26.3.1", "known_error": "In our only tests with gaps over 1 eV in r²SCAN, on three oxides and TiCoSb, whose gaps reach 2.2 eV, it fell short of all 14 measured coefficients, typically by a third."}, "notes": ["BoltzTraP2 interpolated the bands from 227 k-points that symmetry leaves distinct, and misses further points near the edges by about 1 meV.", "Each mass is that of one parabolic band with as many holes and the same conductivity or Seebeck coefficient. Those are of the holes alone, and count the undoped crystal's own among them.", "The values without an axis are for grains of all orientations side by side.", "While one sign of carrier conducts, the coefficient depends on how the relaxation time changes with energy, and not on its length. The second set of values has scattering in proportion to the density of states, which in doped crystals missed measurements by more, nearly always falling short, and sometimes had the wrong sign.", "Doping only moves the Fermi level in the static crystal's bands, which is crude at 10²¹ per cm³. Phonon drag and polarons are left out, and whether the crystal can be so doped or so heated isn't calculated."], "caution": "Some of these results are doubtful; see the notes after them.", "structure": {"cell": {"a": 5.623, "c": 8.225}, "sites": [["Sr", "4d", 0, 0.5, 0.25], ["Bi", "2a", 0, 0, 0], ["Ga", "2b", 0, 0, 0.5], ["O", "4e", 0, 0, 0.2544], ["O", "8h", 0.2058, 0.3096, 0]], "relaxed_in": "r²SCAN", "starting_structure": "a calculated one from the Alexandria database"}, "values": {"net_doping_per_cm3": [1e+18, 1e+19, 1e+20, 1e+21], "seebeck_coefficient_microvolt_per_K": {"300 K": [749, 550, 352, 160], "600 K": [811, 614, 415, 218], "900 K": [109, 629, 448, 251]}, "seebeck_coefficient_with_scattering_by_density_of_states_microvolt_per_K": {"300 K": [726, 528, 331, 142], "600 K": [710, 590, 392, 195], "900 K": [-598, -69, 409, 223]}, "seebeck_coefficient_by_axis_microvolt_per_K": {"a": {"300 K": [751, 552, 354, 162], "600 K": [813, 616, 418, 220], "900 K": [-28, 627, 454, 257]}, "c": {"300 K": [747, 549, 351, 158], "600 K": [810, 612, 413, 216], "900 K": [261, 631, 444, 246]}}, "conductivity_over_relaxation_time_1e18_per_ohm_m_s": {"300 K": [0.013, 0.13, 1.2, 12], "600 K": [0.011, 0.11, 1.1, 11], "900 K": [0.021, 0.095, 0.94, 9.1]}, "conductivity_over_relaxation_time_by_axis_1e18_per_ohm_m_s": {"a": {"300 K": [0.0078, 0.078, 0.78, 7.5], "600 K": [0.007, 0.07, 0.7, 6.8], "900 K": [0.016, 0.062, 0.61, 5.9]}, "c": {"300 K": [0.022, 0.22, 2.2, 21], "600 K": [0.019, 0.19, 1.9, 18], "900 K": [0.029, 0.16, 1.6, 15]}}, "undoped_seebeck_coefficient_microvolt_per_K": {"600 K": -594, "900 K": -408}, "undoped_seebeck_coefficient_with_scattering_by_density_of_states_microvolt_per_K": {"600 K": -805, "900 K": -525}, "undoped_seebeck_coefficient_by_axis_microvolt_per_K": {"a": {"600 K": -673, "900 K": -457}, "c": {"600 K": -474, "900 K": -334}}, "undoped_conductivity_over_relaxation_time_1e18_per_ohm_m_s": {"600 K": 0.0007, "900 K": 0.032}, "undoped_conductivity_over_relaxation_time_by_axis_1e18_per_ohm_m_s": {"a": {"600 K": 0.00064, "900 K": 0.029}, "c": {"600 K": 0.00084, "900 K": 0.038}}, "undoped_carriers_of_each_sign_per_cm3": {"600 K": 8100000000000000.0, "900 K": 3.9e+17}, "fermi_level_below_the_valence_band_top_eV": {"300 K": [-0.17, -0.11, -0.05, 0.03], "600 K": [-0.38, -0.26, -0.14, -0.01], "900 K": [-0.61, -0.44, -0.26, -0.07]}, "conductivity_mass_in_electron_masses": {"300 K": [2.2, 2.2, 2.3, 2.3], "600 K": [2.5, 2.6, 2.6, 2.6], "900 K": [3.0, 3.0, 3.0, 3.1]}, "seebeck_mass_in_electron_masses": {"300 K": [7.2, 7.2, 7.2, 6.7], "600 K": [5.9, 5.9, 5.9, 5.6], "900 K": [5.1, 5.1, 5.1, 4.9]}, "highest_power_factor_over_relaxation_time_1e10_W_per_m_K2_s": {"300 K": 31, "600 K": 51, "900 K": 57}, "doping_at_that_power_factor_per_cm3": {"300 K": 9e+20, "600 K": 1e+21, "900 K": 1e+21}, "seebeck_coefficient_at_that_power_factor_microvolt_per_K": {"300 K": 166, "600 K": 218, "900 K": 251}, "gap_of_these_bands_eV": 1.02}, "ground_state": {"method": "r²SCAN", "program": "dft", "energy_above_hull_meV_per_atom": 22, "magnetic_order": "none"}, "notes_on_the_results": {"notes": ["The undoped crystal's own electrons and holes change the coefficient by 10 μV/K or more up to 10¹⁹ per cm³ at 900 K, and the second set's often at heavier doping and lower temperature too. Those values hang on the gap, and on giving electrons and holes the same relaxation time. r²SCAN usually makes a gap too narrow. HSE06 gives these bands a gap of 1.80 eV.", "The bands have a gap of 1.02 eV, against a gap of 1.00 eV without spin–orbit coupling.", "Within 0.3 eV of their top, the valence bands have maxima at the zone-boundary point k = (0, 0, 1) (one valley), at Γ (one valley), at Γ (one valley, 0.02 eV lower) and at a point near k = (0.03, 0.49, 0) (4 valleys, 0.29 eV lower). Here k is in the reciprocal axes of the conventional cell. Valleys with a barrier of under 15 meV between them count as one.", "The undoped values hang on the gap, and the coefficient above all on the assumption that electrons and holes have the same relaxation time. At 600 K they hold only for a perfect crystal, since a real one's defects can outnumber so few carriers. At 600 K the coefficient can be tens of μV/K off, since the sums count no state over 18 kT from the Fermi level. At 300 K the gap is too wide for the sums to give them.", "The highest power factor is sought among the dopings of 10¹⁷ to 10²¹ per cm³ that give the coefficient the carriers' own sign, and leave the Fermi level within 0.5 eV of the gap. At 600 and 900 K it is still rising at one of those limits.", "The remaining notes are on the crystal's structure and ground state.", "At its size, the gap in r²SCAN is typically 20 to 40% too narrow, by our tests, and can be under half the real one."]}, "run_times": {"this_property": ["r²SCAN+SOC single point with band energies, 3 runs (10 atoms, 5×5×5 k-mesh): from 7 s (bands at 21 k-points) to 14 s (bands at 186 k-points) on 16 vCPUs (AMD EPYC), summing to 31 s.", "BoltzTraP2, band interpolation and Boltzmann transport (10 atoms, 11 bands, 227 irreducible k-points): 6 s on 4 vCPUs (AMD EPYC).", "BoltzTraP2, band interpolation and search for valleys (10 atoms, 11 bands, 227 irreducible k-points): 3 s on 4 vCPUs (AMD EPYC).", "Together these used 8.9 vCPU-minutes."]}}